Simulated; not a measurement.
{"property": "capture of carriers at a defect's level", "host": "wurtzite AlN", "formula": "AlN", "space_group": "P6_3mc", "defect": "Ge on a site of Al next to O on a site of N", "symbol": "Ge_Al–O_N", "level": "(-1/-2)", "method": "Every value is calculated by DFT, and not measured, in our plane-wave PAW DFT code. Each is under its method's name: the screened hybrid HSE06; DD-r²SCAN, which is r²SCAN with a share of 1/ε∞ = 0.236 of unscreened exact exchange; the middle-range hybrid HISS; or plain r²SCAN, whose gap is too narrow. The cell has 160 sites, on r²SCAN's lattice, with one mean-value k-point and smooth cutoffs centred on 510 eV (HSE06 and HISS) and 540 eV (DD-r²SCAN and r²SCAN). Each charge's start came from a search of many sites, shapes and spins in r²SCAN and HSE06, on an earlier build. HSE06 relaxed those starts. To find two states that a downhill path joins, one charge's structure is then given the other charge and relaxed. Each method relaxed both states at those spins, and followed each along the line through the minima, with closed shells kept unpolarised. Lower electronic states were searched for at both minima's structures, and not at the other points. The points take a looser SCF tolerance than the default, which moved a test's energy by under 0.2 meV. Where the carrier leaves its orbital on the defect, the difference of the two curves is extended as a straight line. Levels have Kumagai and Oba's correction (Phys. Rev. B 89, 195205), and count from that method's own band edges. The ions beyond the cell are added, as a second vibration that a point charge displaces, to the relaxation energies, Huang–Rhys factors, light, barriers and cross-sections. Cross-sections follow Alkauskas, Yan and Van de Walle (Phys. Rev. B 90, 075202), on each method's anharmonic curves. All take HSE06's electron–phonon coupling with the bands within 26 meV of the edge, uncorrected for the cell's charge, and a point charge's Sommerfeld factor at HSE06's harmonic mean mass. That analysis is by our own code. There is no spin–orbit coupling, dispersion term, vibrational entropy or narrowing of the gap by vibrations.", "lab_check": {"result": "This kind missed most of the marks that were set before it was compared with measurements. Only its levels passed. The figures are HSE06's, mostly for Si, Ge and GaN, and no gate oxide or silicon nitride was checked.", "levels": "Passed in HSE06 and DD-r²SCAN, and missed in the other two. 55 of 57 were found, and missed by 0.13 eV on average (10% of the gap), and by up to 0.67. DD-r²SCAN's missed by 0.13, HISS's by 0.18 and r²SCAN's by 0.28. Differences within a host missed by 0.14 eV, which is 90% of their mean size, though those over 0.2 eV had the right sign in 93% of pairs. The only three in oxides (Ga₂O₃ and ZnO) were all about 0.4 eV too shallow (34 to 71% of their depth). HSE06's gaps of GaN and AlN are 8% too narrow, and the other hybrids' 5 to 16% too wide. Oxides' gaps may be further off.", "relaxation_energies": "Missed. 20 were too large by 0.17 eV on average (53% of the measured mean), as an offset and not a factor, and the other hybrids' were larger still. In GaN about 0.07 eV of that comes from how the measured ones are defined. Changes within a host were good to 28%, and those over 0.1 eV had the right sign in 96% of pairs. Ten phonon energies were 37% too low, largely as they leave out the ions beyond the cell.", "light": "Missed. All 16 energies were too low, by 0.45 eV on average (17%; DD-r²SCAN's missed by 12% and HISS's by 11%) and by up to 1.3 in ZnO, though changes over 0.2 eV within a host all had the right sign. Ten widths in GaN were within 11% on average, but their order was unreliable.", "cross_sections": "Missed badly. 30 of 44 got a value. The 16 that release under three times their relaxation energy were off by a median factor of 10, and by up to 10⁵. The other 14 were off by a median factor of about 6,000, and by up to 10¹⁰ or more, nearly all too low, as were all 7 at attractive centres.", "barriers": "Missed. The cross-sections' own had a value for only 11, which missed by 0.02 eV on average, or as much as their size. Of the 16 classical barriers on the curves, 8 were under 0.1 eV, and the rest were 0.12 to 2.3 eV. So a high barrier or a small cross-section here doesn't show that the real capture is slow."}, "known_error": "A random sample, of 69 levels of 25 defects, was repeated in HSE06 in a cell about twice as large, at one k-point. In gaps over 2 eV the levels moved by 0.3% of the gap on average, the relaxation energies by 1.5% of their mean and the barriers by 5% of theirs. In narrower gaps those were 1.3%, 7% and 27%, the last mostly in a few cases. Cross-sections typically moved under twofold, but at worst by over 10⁵ (in Ge). By the later, fuller set of those repeats, about one in nine distances between the minima, and one in seven Huang–Rhys factors, moved by 10% or more. Searching 26 crossings in all coordinates changed their barriers by about 20% of their mean, and lowered 5 by over 0.1 eV. In a small cell, VASP's HSE06 repeated 172 sums of the two relaxation energies to 0.3% of their mean in the wider gaps, and to 0.5% in the narrower. In one more it ended in another electronic state, and was 55% higher. A barrier that rests on an extended curve is rough. Searching 61 defects again, with three times the random moves, found a lower state at 7 of their 183 stable charges (4%).", "definitions": "Q is the mass-weighted distance along the straight line from the higher charge's minimum (x = 0) to the lower's (x = 1). A charge's relaxation energy is its energy at the other's structure above its own minimum. Its phonon energy is from the cell's curvature along Q about that minimum, and its Huang–Rhys factor counts the phonons in its relaxation. A barrier on the curves is the least classical energy at which the two states meet, with the carrier at its band's edge. Tunnelling or a crossing off the line can make a real activation energy far lower, and a repulsive centre's field adds to it. Marcus's is (released − λ)²/4λ, for the mean relaxation energy λ, where the two are within twofold. A capture is inverted if it releases more than the final charge's relaxation energy. Light's energies are vertical ones, between the level and that band's edge. They're given where they lie in the gap and both charges keep the carrier on the defect, and don't show that it glows. A width is at half height, for a Gaussian. It takes one vibration along the line for all those in the cell, and so is narrower than they would give wherever soft and stiff ones both take part. A cross-section is for direct capture by many phonons alone, into one final structure, and is the coefficient over √(3kT/m), with the density-of-states mass. It leaves out capture through excited or hydrogen-like states, other vibrations, Auger capture and light, so a real one can be far larger. The carrier is taken to be in its band, though many oxides trap holes by themselves. A host's atom between the sites, with an empty site beside it, has sometimes just swung aside by about 1 Å, with its bonds whole. A small v is a vacancy.", "notes_with_values_in_HSE06_unless_they_name_another_method": ["Some of these results are doubtful; see the notes after them."], "band_gap_eV": {"HSE06": 5.59, "DD-r²SCAN": 6.65, "HISS": 6.62, "r²SCAN": 4.91}, "level_above_valence_band_eV": {"HSE06": 5.08, "DD-r²SCAN": 5.69, "HISS": 5.65, "r²SCAN": 4.57}, "distance_between_the_minima_u½Å": {"HSE06": 1.87, "DD-r²SCAN": 1.89, "HISS": 1.87, "r²SCAN": 1.9}, "longest_move_of_an_atom_Å": {"HSE06": 0.16, "DD-r²SCAN": 0.16, "HISS": 0.16, "r²SCAN": 0.17}, "part_of_each_relaxation_energy_from_ions_beyond_the_cell_eV": 0.2, "states": [{"charge": -1, "net_spin_μB": 1, "structure_in_HSE06": "One Ge lies on a 4-fold site of Al, with 3 N at 2.03 to 2.51 Å. One O lies 0.60 Å from a 4-fold site of N, with 3 Al at 1.79 to 1.81 Å. Those two atoms are 2.75 Å apart. Of the host's other atoms, these have drawn together: N–Al from 3.08 to 2.09 Å.", "relaxation_energy_eV": {"HSE06": 0.92, "DD-r²SCAN": 0.97, "HISS": 0.98, "r²SCAN": 0.92}, "phonon_energy_meV": {"HSE06": 41, "DD-r²SCAN": 42, "HISS": 43, "r²SCAN": 41}, "Huang_Rhys_factor": {"HSE06": 19.0, "DD-r²SCAN": 20.0, "HISS": 20.0, "r²SCAN": 19.0}}, {"charge": -2, "net_spin_μB": 0, "structure_in_HSE06": "One Ge lies 0.44 Å from a 4-fold site of Al, with 3 N at 2.09 to 2.53 Å and 2 Al at 2.70 Å. One O lies 0.62 Å from a 4-fold site of N, with 3 Al at 1.78 to 1.80 Å. Those two atoms are 2.93 Å apart. Of the host's other atoms, these have drawn together: N–Al from 3.08 to 1.99 Å.", "relaxation_energy_eV": {"HSE06": 0.96, "DD-r²SCAN": 1.02, "HISS": 1.03, "r²SCAN": 0.95}, "phonon_energy_meV": {"HSE06": 45, "DD-r²SCAN": 46, "HISS": 47, "r²SCAN": 45}, "Huang_Rhys_factor": {"HSE06": 19.0, "DD-r²SCAN": 19.0, "HISS": 19.0, "r²SCAN": 19.0}}], "electron_capture": {"reaction": "Ge_Al–O_N(-1) + e⁻ → Ge_Al–O_N(-2)", "centre": "repulsive", "energy_released_eV": {"HSE06": 0.52, "DD-r²SCAN": 0.96, "HISS": 0.97, "r²SCAN": 0.34}, "barrier_on_the_curves_eV": {"HSE06": 0.05, "DD-r²SCAN": 0.0, "HISS": 0.0}, "Marcus's_barrier_eV": {"HSE06": 0.05, "DD-r²SCAN": 0.0, "HISS": 0.0, "r²SCAN": 0.1}, "absorbed_light_that_frees_the_carrier_eV": {"HSE06": 1.44, "DD-r²SCAN": 1.93, "HISS": 1.96, "r²SCAN": 1.26}, "direct_multiphonon_cross_section_at_300_K_cm²": {"HSE06": 2.9e-18, "DD-r²SCAN": 2e-17, "HISS": 1.9e-17, "r²SCAN": 4.6e-19}, "its_range_among_the_hybrids_in_decades": 0.8, "in_HSE06": {"coupling_eV_per_u½Å": 0.026, "coupling_taken_at": "Ge_Al–O_N(-2)", "Sommerfeld_factor_at_300_K": 0.0077, "coefficient_at_300_K_cm³_per_s": 6.2e-11, "cross_section_cm²": {"150 K": 5.3e-19, "450 K": 6.6e-18}, "its_activation_energy_near_300_K_eV": 0.06}}, "hole_capture": {"reaction": "Ge_Al–O_N(-2) + h⁺ → Ge_Al–O_N(-1)", "centre": "attractive", "energy_released_eV": {"HSE06": 5.08, "DD-r²SCAN": 5.69, "HISS": 5.65, "r²SCAN": 4.57}, "barrier_rests_on_an_extended_curve_in": "HSE06, DD-r²SCAN, HISS and r²SCAN", "barrier_on_the_curves_eV": {"HSE06": "over 2.5", "DD-r²SCAN": "over 2.5", "HISS": "over 2.5", "r²SCAN": "over 2.5"}, "Marcus's_barrier_eV": {"HSE06": "over 2.5", "DD-r²SCAN": "over 2.5", "HISS": "over 2.5", "r²SCAN": "over 2.5"}, "emitted_light_eV": {"HSE06": 4.15, "DD-r²SCAN": 4.72, "HISS": 4.66, "r²SCAN": 3.65}, "its_width_at_0_K_eV": {"HSE06": 0.53, "DD-r²SCAN": 0.54, "HISS": 0.54, "r²SCAN": 0.52}, "doubts_on_the_cross_section": "In HSE06 the capture releases over three times its relaxation energy, where one vibration gives far too little, and other routes usually take over. An attractive centre often captures much faster through its hydrogen-like states.", "direct_multiphonon_cross_section_at_300_K_cm²": {"HSE06": "under 1e-24", "DD-r²SCAN": "under 1e-24", "HISS": "under 1e-24", "r²SCAN": "under 1e-24"}, "in_HSE06": {"coupling_eV_per_u½Å": 0.065, "coupling_taken_at": "Ge_Al–O_N(-1)", "Sommerfeld_factor_at_300_K": 32.0}}, "agreement_between_methods": {"the_level_lies": {"in the gap's upper half": "HSE06, DD-r²SCAN, HISS and r²SCAN"}, "the_lower_barrier_on_the_curves_is": {"the electron's": "HSE06, DD-r²SCAN, HISS and r²SCAN"}, "the_electron's_capture_is": {"not inverted": "HSE06, DD-r²SCAN, HISS and r²SCAN"}, "the_hole's_capture_is": {"inverted": "HSE06, DD-r²SCAN, HISS and r²SCAN"}, "range_of_λ_among_the_hybrids_as_percent_of_its_mean": 6}, "atoms_in_HSE06": {"orbital_that_takes_the_carrier": "By Löwdin's projections at x = 0.5 and one k-point, which can make like atoms differ, it has 50% on Ge1 (mostly p), and 3% on the half of the atoms that is furthest from the defect.", "bonds_and_near_distances_that_change_most_Å_from_-1_to_-2": ["N3–Al7 2.087 → 1.991", "N5–Al5 1.906 → 1.976", "N4–Al4 1.904 → 1.973", "N1–Ge1 2.026 → 2.095", "N2–Ge1 2.027 → 2.094", "Al6–N2 1.861 → 1.826"], "columns": "atom | place at x = 0, in Å from the defect's middle | move to x = 1, in Å | moments at x = 0 and 1, in μB | Bader charges likewise", "nearest_atoms": ["Ge1 | -1.10 0.65 0.52 | -0.13 0.07 0.08 | 0.39 0.00 | 0.54 -0.06", "O1 | 1.10 -0.65 -0.52 | 0.01 -0.01 -0.02 | 0.04 0.00 | -1.78 -1.80", "Al1 | 0.69 -0.40 -2.25 | -0.01 0.01 0.00 | 0.01 0.00 | 2.50 2.50", "Al2 | 0.67 -2.18 0.33 | -0.02 0.03 0.00 | 0.01 0.00 | 2.50 2.50", "Al3 | 2.21 0.50 0.33 | -0.03 0.01 0.00 | 0.01 0.00 | 2.50 2.50", "N1 | -0.95 2.47 -0.35 | 0.05 0.05 -0.06 | 0.06 0.00 | -2.29 -2.32", "N2 | -2.59 -0.42 -0.35 | -0.03 -0.07 -0.06 | 0.06 0.00 | -2.29 -2.32", "N3 | -0.94 0.54 3.02 | 0.01 -0.01 0.09 | 0.06 0.00 | -2.43 -2.47", "Al4 | -4.01 0.55 0.37 | 0.10 0.02 0.03 | 0.05 0.00 | 2.48 2.47", "Al5 | -2.49 3.21 0.37 | 0.03 -0.10 0.03 | 0.05 0.00 | 2.48 2.47", "Al6 | -2.47 -2.14 0.34 | 0.01 -0.01 -0.01 | 0.01 0.00 | 2.48 2.48", "Al7 | -0.93 0.53 5.10 | 0.01 -0.01 -0.01 | 0.01 0.00 | 2.50 2.50", "N4 | -5.58 -0.35 -0.24 | 0.02 0.01 0.02 | 0.00 0.00 | -2.48 -2.48", "N5 | -2.49 5.02 -0.23 | 0.00 -0.03 0.02 | 0.00 0.00 | -2.48 -2.48"]}, "curves_in_HSE06": {"columns": "x | Q in u½Å | the cell's energy in eV above its own minimum, of Ge_Al–O_N(-1) | of Ge_Al–O_N(-2). Brackets mark a point that the curve leaves out, as one charge's electrons are changing their state there or before it, and a dash one that wasn't obtained.", "points": ["-2.18 | -4.08 | 2.577 | –", "-1.47 | -2.75 | 1.338 | (3.115)", "-0.93 | -1.73 | 0.582 | (2.277)", "-0.44 | -0.82 | 0.136 | 1.451", "0.00 | 0.00 | 0.000 | 0.760", "0.25 | 0.47 | 0.045 | 0.443", "0.50 | 0.94 | 0.182 | 0.203", "0.75 | 1.40 | 0.409 | 0.052", "1.00 | 1.87 | 0.724 | 0.000", "1.41 | 2.64 | 1.429 | 0.150", "1.82 | 3.41 | 2.350 | 0.610", "2.23 | 4.18 | (3.521) | 1.410", "2.65 | 4.97 | – | 2.611"]}, "host_crystal": {"primitive_cell_Å": ["3.1071 0.0000 0.0000", "-1.5536 2.6908 0.0000", "0.0000 0.0000 4.9789"], "supercell_matrix": [[-4, 0, 0], [1, -2, 2], [2, 5, 0]], "nearest_image_Å": 12.4, "means_over_directions_in_r²SCAN": {"optical_permittivity": 4.24, "static_permittivity": 8.23, "mean_longitudinal_optical_phonon_meV": 113}, "masses_of_one_band_and_valley_in_HSE06": {"electron": {"density_of_states": 0.3, "harmonic_mean": 0.3}, "hole": {"density_of_states": 1.6, "harmonic_mean": 0.64}}}, "notes_on_the_results": {"notes_with_values_in_HSE06_unless_they_name_another_method": ["This Ge_Al–O_N(-1) lies 0.12 eV above the lowest that was found at that charge, and so is metastable. The level between the two charges' lowest states is at 5.20 eV from the valence band's edge.", "Ge_Al–O_N(-1) is never the lowest charge (a negative U), by at least 0.14 eV: 0 and -2 are equal at 5.34 eV from the valence band's edge."]}, "run_times": ["HSE06 relaxation and search for lower electronic states in our DFT code, 4 runs (160 atoms): 17 to 21 s each on one H100.", "HSE06 in our DFT code: both charges' relaxations, the points of both curves, and the searches for lower electronic states (160 atoms): 132 s on one H100.", "HSE06 relaxation of the perfect supercell, and band edges in the primitive cell, in our DFT code (160 atoms): 10 s on one H200.", "HSE06 electron–phonon couplings with the band edges in our DFT code (160 atoms): 86 s on one H100.", "DD-r²SCAN in our DFT code: both charges' relaxations, the points of both curves, and the searches for lower electronic states (160 atoms): 147 s on one H100.", "DD-r²SCAN relaxation of the perfect supercell, and band edges in the primitive cell, in our DFT code (160 atoms): 15 s on one H200.", "HISS in our DFT code: both charges' relaxations, the points of both curves, and the searches for lower electronic states (160 atoms): 172 s on one H100.", "HISS relaxation of the perfect supercell, and band edges in the primitive cell, in our DFT code (160 atoms): 26 s on one H200.", "r²SCAN in our DFT code: both charges' relaxations, the points of both curves, and the searches for lower electronic states (160 atoms): 429 s on 32 vCPUs (Intel Xeon 6975P-C).", "r²SCAN relaxation of the perfect supercell, and band edges in the primitive cell, in our DFT code (160 atoms): 20 s on one H200."]}